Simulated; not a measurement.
{"formula": "InSbS3", "space_group": "Pnma", "property": "point defect", "of": {"defect": "Mg on In's site"}, "method": {"name": "HSE06 supercell at one k-point, with the atoms relaxed from where r²SCAN+rVV10 left them after a search in PBEsol, and corrected for its size, with r²SCAN+rVV10's changes of energy in a larger supercell of 120 atoms", "program": "VASP 6.6.1, with our DFT code for the band gap and the permittivities, and pydefect 0.10.1 for the correction", "known_error": "Only two deep acceptors' levels were checked, which were 0.06 and 0.13 eV deeper than measured; those tests had no larger supercell and no relaxation in the hybrid."}, "notes": ["Charges from +3 to −1 were calculated, in a supercell of 60 atoms whose images lie 10.1 Å apart. There, at one mean-value k-point, away from Γ, VASP relaxed 38 defect structures with PBEsol, and then, with r²SCAN+rVV10, the best at each charge that the defect held. A relaxation stops, often at its first step in the second functional, once it is predicted to gain under 4 meV more in the first or 8 meV in the second, and that gain is counted. One that runs out of steps may have up to 50 meV left. The size correction (after Kumagai and Oba) uses a static permittivity of 16 to 37 by axis.", "This Mg has no valence electron left to give once the defect's charge is −1, so at +3 the further holes are on the host's atoms, some of which may have formed a new bond. Only the nearest neighbours are listed, so longer bonds may be left out.", "The remaining notes are on the crystal's structure and ground state.", "The gap in r²SCAN+rVV10 is typically 20 to 30% too narrow, by our tests."], "caution": "The crystal's structure or ground state is in some doubt; see the notes after the results.", "structure": {"cell": {"a": 9.325, "b": 3.824, "c": 13.277}, "sites": [["In", "4c", 0.1526, 0.25, 0.0438], ["Sb", "4c", 0.0268, 0.25, 0.6505], ["S", "4c", 0.001, 0.25, 0.8833], ["S", "4c", 0.1587, 0.25, 0.484], ["S", "4c", 0.3094, 0.25, 0.2082]], "relaxed_in": "r²SCAN+rVV10", "starting_structure": "a calculated one from the Materials Project"}, "values": {"host_band_gap_eV": 2.15, "stable_charges": [3, -1], "further_charges_may_be_stable": true, "transition_levels": [{"charges": "+3/-1", "above_valence_band_eV": 0.67, "below_conduction_band_eV": 1.48}]}, "ground_state": {"method": "r²SCAN+rVV10", "program": "our DFT code", "energy_above_hull_meV_per_atom": 0, "magnetic_order": "none"}, "notes_on_the_results": {"notes": ["VASP then relaxed the perfect cell and five of the defect's structures in HSE06, on the same lattice but without dispersion forces. The perfect cell's atoms moved by up to 0.05 Å, which gained 0.19 eV, and the defect's structures were given the same moves beforehand. The valence-band top is the perfect cell's highest level, moved by r²SCAN's step from its k-point to the true top. The gap of 2.15 eV is HSE06's by our DFT code on r²SCAN's structure, plus the 0.01 eV by which relaxing widened it at the cell's k-point. These values leave out spin–orbit coupling, which narrows the ground state's gap by 0.03 eV.", "With r²SCAN+rVV10, VASP also relaxed the states that are stable or nearly so in a larger supercell, of 120 atoms whose images lie 14.8 Å apart, and corrected them likewise. That changed their energies by −0.15 eV at +3, −0.06 eV at +1, 0.00 eV at 0 and −0.04 eV at −1. HSE06 wasn't run in that cell, and its energies at those charges are given the same changes.", "As the Fermi level rises through the gap, the defect's charge goes from +3 to −1. (+3/−1) lies 0.67 eV above the valence-band top and 1.48 eV below the conduction-band bottom. It takes more than one electron at once (negative U), and there the charge +2 lies 0.64 eV higher, +1 lies 0.05 eV higher and 0 lies 0.51 eV higher.", "Counting from the valence-band top, the study from r²SCAN+rVV10's energies, in HSE06's gap of 2.14 eV on r²SCAN's structure, has (+3/−1) unsettled at 0.59 eV.", "At a charge of −1, it has 6 S at 2.53 to 2.73 Å, where In had 6 S at 2.54 to 2.73 Å. At a charge of +3, it has 5 S at 2.46 to 2.83 Å, where In had 6 S at 2.54 to 2.73 Å (of which 1 S is now 3.04 Å away), and lies 0.3 Å off the site, and one S atom has moved 2.0 Å off its site.", "At a charge of +1 it can rearrange, but the best such structure that was found misses being stable by 0.05 eV where it comes nearest: it has 6 S at 2.52 to 2.62 Å, where In had 6 S at 2.54 to 2.73 Å, and lies 0.5 Å off the site, and 2 S atoms have moved 0.9 Å off their sites.", "The defect's own relaxation in HSE06 gained 0.08 eV at +3, 0.05 eV at +2, 0.03 eV at +1, 0.02 eV at 0 and 0.01 eV at −1.", "The remaining notes are on the crystal's structure and ground state.", "Learned potentials relaxed some other structures of this formula and put them higher, and DFT didn't calculate them, so one may still be lower."]}, "run_times": {"this_property": ["Our DFT code, r²SCAN single point, 2 runs (20 atoms): 11 s (20 k-points) and 27 s (84 k-points) on 4 vCPUs (AMD EPYC).", "Our DFT code, r²SCAN single point with band energies, 2 runs (20 atoms, 20 k-points): 8 s (bands at 24 k-points) and 14 s (bands at 67 k-points) on 16 vCPUs (AMD EPYC).", "Our DFT code, r²SCAN single point with band energies (20 atoms, 48 k-points, bands at 4 k-points): 20 s on 4 vCPUs (AMD EPYC).", "Our DFT code, HSE06 single point with band energies (20 atoms, 24 k-points, bands at 7 k-points): 4.7 min on 16 vCPUs (AMD EPYC).", "Our DFT code, r²SCAN DFPT Γ-point phonons, permittivity and Born charges with their ground state (20 atoms, 36 k-points, further k-points of its own for the field's response): 95 s on 16 vCPUs (AMD EPYC).", "pydefect, finite-size charge corrections, 52 runs: 2 to 5 s each on 4 vCPUs (AMD EPYC), summing to 2.5 min.", "Its runs, timed or not, include those on the perfect crystal, and the semilocal search for the defect's structures."]}}